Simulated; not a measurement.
{"formula": "Cu2Au6Ga", "space_group": "P4_2/mnm", "property": "relaxed structure and formation energy", "method": {"name": "r²SCAN", "program": "dft", "known_error": "On alloys and other crystals with few anions or none in our tests, it missed measured formation enthalpies by 0.05 eV per atom and volumes by 1.5% on average. Its competing phases and elements may have used any of our builds. Put on one zero, their energies agreed within 0.13 meV per atom in nine of ten, but about one magnetic run in fifty ended in another state."}, "notes": ["A learned potential took the relaxation's first steps, and DFT finished it. No distortion of lower symmetry was looked for, except any that an order of spins or orbitals brings, so the crystal may be unstable against one.", "The values with spin–orbit coupling rest on a further run, with no atom moved. All the others leave it out.", "The hull is built from a list of measured and predicted phases of these elements, in the same method. Most of those were relaxed by a learned potential and then loosely by DFT, which in a few left the potential's cell as it was.", "In our tests the cohesive energies of 22 transition metals missed by 0.4 eV per atom on average, and a compound carries its elements' errors in proportion.", "The states at the Fermi level are averaged over about 0.1 eV.", "A label such as Au1 counts that element's sites, in the structure's order.", "The formation energy is relative to fcc Cu, fcc Au and α-Ga.", "Our list of phases has no other structure of this formula, so none was compared."], "values": {"formation_energy_eV_per_atom": -0.07, "energy_above_hull_meV_per_atom": 13, "cohesive_energy_eV_per_atom": 3.53, "band_gap_eV": 0.0, "states_at_fermi_level_per_eV_per_atom": 0.3, "unenhanced_sommerfeld_coefficient_mJ_per_K2_per_mol_of_atoms": 0.7, "density_g_per_cm3": 15.95, "volume_Å3_per_atom": 15.94, "magnetic_order": "none", "formation_energy_with_spin_orbit_eV_per_atom": -0.077, "band_gap_with_spin_orbit_eV": 0.0, "states_at_fermi_level_with_spin_orbit_per_eV_per_atom": 0.3, "dimensions_of_bonding": 3, "is_polar": false, "nearest_neighbours_Å": {"Au–Ga": 2.62, "Cu–Au": 2.71}, "neighbours": {"Cu": "10 Au at 2.71 to 2.89 Å and 2 Ga at 3.09 Å [cuboctahedron]", "Au1": "2 Ga at 2.62 Å, 4 Cu (2 at 2.77 and 2 at 2.89 Å) and 6 Au (2 at 2.88 and 4 at 2.91 Å)", "Au2": "1 Ga at 2.69 Å, 3 Cu (1 at 2.71 and 2 at 2.76 Å) and 8 Au (1 at 2.88, 2 at 2.91 and 5 at 2.95 Å) [cuboctahedron]", "Ga": "8 Au (4 at 2.62 and 4 at 2.69 Å) and 4 Cu at 3.09 Å [distorted cuboctahedron]"}, "lowest_mixture_of_other_formulas": [{"formula": "CuAu2", "space_group": "I4/mmm", "share_of_atoms": 0.667, "formation_energy_eV_per_atom": -0.046, "structure_is_from": "Alexandria"}, {"formula": "Au3Ga2", "space_group": "Pnma", "share_of_atoms": 0.278, "formation_energy_eV_per_atom": -0.187, "structure_is_from": "Alexandria"}, {"formula": "Au", "share_of_atoms": 0.056}], "energy_above_that_mixture_meV_per_atom": 13}, "structure": {"cell": {"a": 8.289, "c": 4.177}, "sites": [["Cu", "4f", 0.306, 0.306, 0], ["Au", "4g", 0.3647, 0.6353, 0], ["Au", "8i", 0.02, 0.6766, 0], ["Ga", "2a", 0, 0, 0]], "relaxed_in": "r²SCAN", "before_relaxation": {"source": "a calculated one from the Alexandria database", "space_group": "P4_2/mnm", "cell": {"a": 8.348, "c": 4.272}, "sites": [["Cu", "4f", 0.3046, 0.3046, 0], ["Au", "4g", 0.3644, 0.6356, 0], ["Au", "8i", 0.0209, 0.6766, 0], ["Ga", "2a", 0, 0, 0]]}}, "notes_on_the_results": {"notes": ["The relaxed crystal is itself among the listed phases, one from Alexandria.", "No lower state came from starting with parallel spins."]}, "run_times": {"relaxation_and_ground_state": ["The learned potential PET-MAD, first guess at the structure, which DFT may not use (18 atoms): 15 s on 4 vCPUs (AMD EPYC).", "r²SCAN single point, 4 runs (18 atoms): from 13 s (108 k-points, light settings) to 35 s (108 k-points, spin-polarised, light settings) on 4 vCPUs, summing to 1.7 min.", "r²SCAN single point (18 atoms, 108 k-points, spin-polarised, light settings): 8 s on 16 vCPUs (AMD EPYC).", "r²SCAN relaxation, 2 runs (18 atoms, 5 steps): 66 s (160 k-points) and 80 s (300 k-points) on 4 vCPUs (Intel Xeon 6975P-C).", "r²SCAN single point with band energies (18 atoms, 160 k-points, bands at 103 k-points): 90 s on 4 vCPUs (Intel Xeon 6975P-C).", "r²SCAN single point with density of states (18 atoms, 64 k-points, 512-point k-mesh for the density of states): 71 s on 4 vCPUs (Intel Xeon Platinum 8488C).", "r²SCAN+SOC single point with density of states (18 atoms, 64 k-points, 512-point k-mesh for the density of states): 2.4 min on 16 vCPUs (Intel Xeon).", "Together these used 69 vCPU-minutes."]}}